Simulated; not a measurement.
{"formula": "V6MoFe5", "space_group": "Immm", "property": "magnetic ground state among collinear orders", "method": {"name": "r²SCAN", "program": "dft", "known_error": "On metals of V to Ni other than oxides and halides in our tests, it told rightly whether a magnet has a net moment or is an antiferromagnet in 82 of 96, made strong magnets' net moments 14% too large on average, and gave moments to 13 of 22 that have no magnetic order. Its competing phases and elements may have used any of our builds. Put on one zero, their energies agreed within 0.13 meV per atom in nine of ten, but about one magnetic run in fifty ended in another state."}, "notes": ["The moments are spins alone, and a site's is that within a sphere whose radius is about 0.4 of its atom's shortest bond.", "A label such as V1 counts that element's sites, in the structure's order.", "The polarisation is averaged over about 0.1 eV.", "Moments that are too large can reverse the polarisation's sign, as they do in iron.", "r²SCAN puts the magnetic metals Cr, Fe and Co too low in energy beside many of their compounds, so one that has been made can seem unstable, most of all where that element is among its competing phases.", "In our tests r²SCAN made most magnetic metals' net moments too large, a few by over half. A weak moment can be several times too large, and even a large one may not be real."], "caution": "Some of these results are doubtful; see the notes after them.", "values": {"magnetic_order": "ferrimagnetic", "kind_of_order_is_decided_in_this_method": true, "net_moment_μB_per_formula_unit": 3.56, "magnetisation_T": 0.27, "site_moments_μB": {"V1": -1.14, "V2": -1.29, "Mo": 0.58, "Fe1": 2.48, "Fe2": 2.49, "Fe3": 2.45}, "spin_polarisation_at_fermi_level_percent": 35, "list_of_orders": [{"order": "the ground state's order (spins opposed in all of the Fe2–V2 pairs at 2.52 Å, all of the Fe1–V1 pairs at 2.55 Å and all of the Fe3–V2 pairs at 2.55 Å)", "energy_meV_per_magnetic_atom": 0}, {"order": "spins opposed in all of the Fe2–V2 pairs at 2.52 Å, all of the Fe1–V1 pairs at 2.55 Å and half of the Fe3–V2 pairs at 2.55 Å", "energy_meV_per_magnetic_atom": 54}, {"order": "spins opposed in half of the Fe2–V2 pairs at 2.52 Å, all of the Fe1–V1 pairs at 2.55 Å and all of the Fe3–V2 pairs at 2.55 Å", "energy_meV_per_magnetic_atom": 54}]}, "structure": {"cell": {"a": 4.188, "b": 5.914, "c": 12.567}, "sites": [["V", "4g", 0, 0.2543, 0], ["V", "8l", 0, 0.2479, 0.3315], ["Mo", "2b", 0, 0.5, 0.5], ["Fe", "2c", 0.5, 0.5, 0], ["Fe", "4i", 0, 0, 0.1683], ["Fe", "4j", 0.5, 0, 0.3326]], "relaxed_in": "r²SCAN", "starting_structure": "a calculated one from the Alexandria database"}, "ground_state": {"method": "r²SCAN", "program": "dft", "energy_above_hull_meV_per_atom": 56}, "notes_on_the_results": {"notes": ["By their coarse meshes of k-points, the list's energies can be several meV off.", "Spins are opposed in all of the Fe2–V2 pairs at 2.52 Å and in all of the Fe1–V1 pairs at 2.55 Å.", "This is the lowest state found from 79 collinear starts. The list's distances and energies, per V or Fe atom, are from rougher runs with fewer k-points, on the structure relaxed from parallel spins. Some spins of a parallel start turned over by themselves, so there is no relaxed parallel state to compare with. The list leaves out further states, from +66 up."]}}